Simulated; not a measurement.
{"formula": "LuPtSi", "space_group": "Pnma", "property": "relaxed structure and formation energy", "method": {"name": "r²SCAN", "program": "dft", "known_error": "On alloys and other crystals with few anions or none in our tests, it missed measured formation enthalpies by 0.05 eV per atom and volumes by 1.5% on average. Its competing phases and elements may have used one too. Put on one zero, their energies agreed within 0.13 meV per atom in nine of ten, but about one magnetic run in fifty ended in another state."}, "notes": ["A learned potential took the relaxation's first steps, and DFT finished it. No distortion of lower symmetry was looked for, except any that an order of spins or orbitals brings, so the crystal may be unstable against one.", "The values with spin–orbit coupling rest on a further run, with no atom moved. All the others leave it out.", "The hull is built from a list of measured and predicted phases of these elements, in the same method. Most of those were relaxed by a learned potential and then loosely by DFT, which in a few left the potential's cell as it was.", "In our tests the cohesive energies of 22 transition metals missed by 0.4 eV per atom on average, and a compound carries its elements' errors in proportion.", "The states at the Fermi level are averaged over about 0.1 eV.", "The formation energy is relative to hcp Lu (ferromagnetic in r²SCAN, unlike the real metal; the moments lower it by about 25 meV per atom), fcc Pt and diamond Si."], "values": {"formation_energy_eV_per_atom": -1.27, "energy_above_hull_meV_per_atom": 0, "cohesive_energy_eV_per_atom": 6.16, "band_gap_eV": 0.0, "states_at_fermi_level_per_eV_per_atom": 0.35, "unenhanced_sommerfeld_coefficient_mJ_per_K2_per_mol_of_atoms": 0.83, "density_g_per_cm3": 12.44, "volume_Å3_per_atom": 17.71, "magnetic_order": "none", "formation_energy_with_spin_orbit_eV_per_atom": -1.268, "band_gap_with_spin_orbit_eV": 0.0, "states_at_fermi_level_with_spin_orbit_per_eV_per_atom": 0.35, "dimensions_of_bonding": 3, "is_polar": false, "nearest_neighbours_Å": {"Pt–Si": 2.47, "Lu–Si": 2.92}, "neighbours": {"Lu": "6 Si at 2.92 to 3.14 Å, 6 Pt at 2.92 to 3.15 Å and 2 Lu at 3.49 Å", "Pt": "4 Si (2 at 2.47, 1 at 2.52 and 1 at 2.66 Å) and 6 Lu at 2.92 to 3.15 Å", "Si": "4 Pt (2 at 2.47, 1 at 2.52 and 1 at 2.66 Å) and 6 Lu at 2.92 to 3.14 Å"}, "shortest_distances_of_other_pairs_Å": {"Si–Si": 3.58, "Pt–Pt": 3.68}, "lowest_mixture_of_other_formulas": [{"formula": "Lu3Pt2Si3", "space_group": "Cmcm", "share_of_atoms": 0.533, "formation_energy_eV_per_atom": -1.17, "structure_is_by_analogy": true}, {"formula": "Lu2Pt3Si2", "space_group": "Pbam", "share_of_atoms": 0.467, "formation_energy_eV_per_atom": -1.292, "structure_is_by_analogy": true}], "energy_above_that_mixture_meV_per_atom": -43}, "structure": {"cell": {"a": 6.833, "b": 4.216, "c": 7.379}, "sites": [["Lu", "4c", 0.0027, 0.25, 0.2012], ["Pt", "4c", 0.2991, 0.25, 0.9155], ["Si", "4c", 0.1884, 0.25, 0.5899]], "relaxed_in": "r²SCAN", "before_relaxation": {"source": "a calculated one from the Materials Project", "space_group": "Pnma", "cell": {"a": 6.817, "b": 4.225, "c": 7.361}, "sites": [["Lu", "4c", 0.0029, 0.25, 0.2022], ["Pt", "4c", 0.2983, 0.25, 0.916], ["Si", "4c", 0.1895, 0.25, 0.589]]}}, "notes_on_the_results": {"notes": ["Learned potentials relaxed some other structures of this formula and put them higher, and DFT didn't calculate them. The nearest are in space groups I4_1md and P-62m, and are estimated to lie about 70 and 115 meV per atom higher.", "The relaxed crystal is itself among the listed phases, one from the Materials Project, and the Materials Project or the COD lists a sample in its space group.", "No lower state came from starting with parallel spins."]}, "run_times": {"relaxation_and_ground_state": ["r²SCAN single point, 5 runs (12 atoms): from 15 s (160 k-points, light settings) to 25 s (400 k-points) on 4 vCPUs (AMD EPYC), summing to 1.7 min.", "r²SCAN relaxation (12 atoms, 200 k-points, 6 steps): 12 s on 16 vCPUs (AMD EPYC).", "r²SCAN single point with band energies (12 atoms, 224 k-points, bands at 198 k-points): 15 s on 16 vCPUs (AMD EPYC).", "r²SCAN single point with density of states (12 atoms, 108 k-points, 864-point k-mesh for the density of states): 10 s on 16 vCPUs (AMD EPYC).", "r²SCAN+SOC single point with density of states (12 atoms, 108 k-points, 864-point k-mesh for the density of states): 44 s on 16 vCPUs (AMD EPYC).", "Together these used 28 vCPU-minutes."]}}